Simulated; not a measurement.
{"material": "amorphous SiO₂/largely crystalline HfO₂ with an oxide layer of 50% B and 50% In", "family": "dipole layers between amorphous silica and largely crystalline hafnia", "design": {"dopant": "B", "codopant": "In", "share": 50}, "added_cations_1e14_per_cm2": {"B": 3.63, "In": 3.63}, "method": "Learned potentials made this structure. NEP89 quenched the two films, and PET-MAD relaxed them, and then, with every mass set to 25 u, melted the middle of the stack at 5000 K, held it at 3200 K for 4.5 ps, cooled it to 1400 K in 9 ps and then to 100 K, and relaxed it. r²SCAN at 500 eV (PAW, Γ point, dipole correction) then relaxed it for up to 12 steps, towards 0.12 eV/Å. Atoms tagged 0 stayed where the potentials put them, and those tagged 2 moved as one body. The undoped stacks' and crystalline oxides' values were calculated beforehand in the DFT code, with the same PAW files. A threshold shift is the vacuum step of a blank, which is the same stack with a layer of HfO₂, less this stack's.", "check_against_measurements": "This method missed its check: for six elements, differences between mean shifts were 0.32 V off, where 0.25 was allowed and predicting no change gives 0.44. That supports a large change's direction, and not its size. The other quantities are unchecked. No measured shift was compared for B. No measured shift was compared for In.", "limits": "There is no silicon channel, gate metal or fixed charge, and the layer was put at the interface by hand. The potentials have no explicit long-range electrostatics. PET-MAD's energies favour large dipoles more than r²SCAN's do, so it probably exaggerates differences between layers. The slab's free faces can set its gap. The melt's height is fixed by an assumed volume for each oxide, which the added thickness mostly repeats.", "note": "This is one small glass. Its step scatters from glass to glass by 0.6 to 1.2 V, depending on the layer, so only the mean of many is a prediction. A state's shares are as the DFT code divides it among the atoms, and another division would give other shares.", "zero_of_the_shifts": "The blank only adds HfO₂ to HfO₂, which should shift nothing, yet its vacuum step lies 0.26 ± 0.05 V from that of the stack with no layer, for an unknown cause. So the zero of these shifts is unsure by about that much, and those from the blank were mostly more negative than the measured ones. This layer's mean shift is negative from the blank and positive from the stack with no layer, so the calculation doesn't show which way it moves a threshold.", "threshold_shift_of_all_cells_V": {"mean": -0.071, "standard_error": 0.074, "cells": 126, "mean_from_the_stack_with_no_layer": 0.189}, "r2SCAN": {"vacuum_step_hafnia_less_silica_eV": -1.563, "slab_gap_eV": 3.349, "highest_filled_state_shares": {"O": 0.94, "Si": 0.01, "Hf": 0.01, "In": 0.01, "B": 0.03}, "lowest_empty_state_shares": {"O": 0.54, "Si": 0.03, "Hf": 0.06, "In": 0.35, "B": 0.01}, "threshold_shift_V": -0.113, "largest_force_left_eV_per_angstrom": 0.094, "dopants": {"B": {"effective_coordination_number": 2.86, "oxygen_bond_angstrom": 1.368, "share_of_its_oxygens_on_Si": 0.18, "share_of_its_oxygens_on_Hf": 0.73}, "In": {"effective_coordination_number": 4.59, "oxygen_bond_angstrom": 2.111, "share_of_its_oxygens_on_Si": 0.35, "share_of_its_oxygens_on_Hf": 0.65}}, "Si_O_Si_bridges": 42, "oxygens_on_one_Si": 12, "O_O_bonds": 0}, "structure_from_the_learned_potentials": {"cell_angstrom": [10.5, 10.5, 29.0], "elements": "O O O O Si O O Si Si Si O O Si O O O O Si Si O O O O O Si Si O Si O O O O O Si Si Si O Si Si Si Si O O O O O O Si O O O O O O O O O O Si Si Si O O Si O O Si O O O Si O O O Hf O O Hf O O O Hf O O Hf O Hf Hf O O O O Hf Hf Hf O O O Hf Hf O O O O O O O Hf Hf Hf Hf O O Hf Hf O O O O Hf O O Hf Hf O Hf O Hf O O O Hf O O O O O O Hf O O O O O In O O B B O O B O In O B O In O O In O O O", "tags": "01001011111001110110111010011010100000000111001001101010000100000110111021211212122221222112111221122222221111111222111112112112121212122222121111111111111111111111", "positions_angstrom": [[6.782, 2.084, 7.516], [7.256, 6.248, 15.219], [2.41, 1.189, 8.313], [6.141, 0.869, 5.276], [0.915, 6.933, 11.274], [6.708, 7.78, 6.544], [5.118, 7.611, 11.919], [10.463, 1.931, 11.004], [10.129, 4.862, 9.776], [6.492, 8.536, 11.907], [4.528, 4.077, 14.612], [4.824, 8.987, 5.397], [7.979, 6.825, 6.962], [4.921, 2.187, 12.049], [4.555, 6.248, 9.839], [0.871, 5.455, 10.638], [10.348, 5.186, 8.198], [2.433, 0.452, 9.76], [8.745, 7.331, 9.907], [9.706, 1.882, 7.918], [1.439, 1.335, 10.689], [10.269, 7.807, 10.442], [8.784, 5.706, 10.19], [5.014, 4.557, 7.713], [5.218, 0.849, 11.111], [10.426, 5.354, 6.582], [1.465, 5.712, 6.13], [4.146, 5.186, 15.764], [2.063, 9.413, 9.385], [2.702, 5.34, 8.408], [10.095, 3.329, 10.269], [10.083, 3.88, 6.026], [8.25, 3.334, 17.817], [9.359, 0.531, 8.753], [7.016, 2.098, 5.903], [4.957, 0.007, 6.004], [5.346, 5.989, 5.454], [6.513, 0.741, 8.373], [1.21, 9.049, 8.036], [5.143, 7.518, 6.064], [9.977, 2.309, 6.372], [7.532, 8.074, 10.698], [1.523, 7.024, 14.88], [0.327, 6.912, 12.794], [9.336, 6.486, 6.087], [7.905, 10.429, 8.391], [3.798, 0.333, 10.569], [2.366, 6.455, 7.281], [0.948, 1.643, 6.037], [6.033, 10.102, 11.737], [6.092, 1.28, 9.821], [7.331, 5.355, 7.152], [7.688, 0.728, 18.185], [8.602, 1.874, 5.563], [4.387, 3.676, 10.061], [1.222, 7.476, 7.826], [6.362, 3.542, 5.503], [3.753, 7.246, 6.927], [2.174, 0.802, 6.717], [4.01, 6.591, 11.34], [5.979, 4.816, 6.433], [10.334, 9.829, 8.312], [5.356, 10.391, 7.602], [4.13, 4.898, 9.029], [1.809, 9.721, 6.689], [2.512, 7.277, 11.356], [4.92, 3.805, 11.623], [3.577, 0.885, 5.896], [9.429, 0.863, 10.334], [3.985, 5.117, 12.116], [8.478, 3.154, 16.245], [8.545, 7.534, 8.282], [7.66, 5.533, 21.897], [9.351, 1.76, 20.015], [2.408, 6.652, 22.194], [2.362, 7.297, 20.04], [9.99, 9.762, 14.079], [9.41, 1.401, 22.195], [3.849, 10.11, 18.603], [7.658, 8.06, 21.705], [0.644, 0.991, 18.032], [4.158, 4.069, 23.294], [4.15, 2.812, 21.711], [5.909, 8.025, 23.657], [2.408, 1.404, 22.195], [4.018, 7.154, 18.016], [5.91, 6.651, 22.189], [4.158, 9.318, 23.292], [2.411, 5.218, 23.724], [1.589, 0.927, 15.411], [5.541, 2.078, 17.907], [0.656, 8.059, 21.708], [7.702, 7.859, 19.569], [2.339, 7.394, 16.665], [4.236, 2.63, 19.529], [5.912, 5.217, 23.718], [0.657, 2.81, 21.713], [5.318, 4.781, 16.824], [5.798, 10.468, 17.896], [5.91, 1.401, 22.194], [9.41, 2.774, 23.666], [2.406, 8.026, 23.663], [5.909, 10.465, 23.721], [2.41, 10.467, 23.722], [4.158, 0.286, 21.902], [7.658, 2.809, 21.71], [9.275, 4.503, 15.787], [8.969, 6.325, 16.483], [7.473, 2.446, 19.457], [9.443, 0.037, 17.765], [2.374, 0.334, 17.21], [7.675, 6.672, 17.952], [9.206, 9.22, 16.272], [0.659, 9.314, 23.293], [7.66, 9.314, 23.291], [9.41, 10.464, 23.722], [2.689, 4.935, 16.549], [9.31, 1.763, 15.898], [6.197, 4.002, 19.664], [10.49, 1.126, 14.39], [6.284, 9.16, 16.607], [7.66, 0.284, 21.904], [4.159, 8.343, 19.61], [5.286, 5.446, 18.703], [9.408, 8.023, 23.66], [0.517, 7.743, 19.354], [3.689, 4.499, 19.227], [7.661, 4.067, 23.29], [2.521, 1.704, 20.04], [9.408, 5.216, 23.72], [5.818, 6.867, 20.07], [0.66, 4.066, 23.297], [1.506, 8.957, 17.895], [5.908, 2.777, 23.662], [9.36, 9.102, 19.135], [0.66, 0.283, 21.902], [0.661, 5.531, 21.904], [2.408, 2.776, 23.667], [9.411, 6.65, 22.191], [4.15, 8.061, 21.708], [1.149, 3.965, 18.1], [4.158, 5.535, 21.903], [4.147, 6.732, 15.375], [9.404, 6.752, 20.095], [5.064, 2.577, 15.996], [3.034, 9.214, 15.98], [4.691, 9.511, 14.247], [4.063, 9.907, 15.309], [9.601, 8.89, 15.02], [5.841, 1.398, 20.147], [4.328, 0.589, 16.082], [2.279, 3.818, 17.399], [0.32, 6.766, 17.517], [5.992, 8.003, 14.936], [3.035, 2.629, 17.352], [0.457, 7.117, 14.104], [6.134, 9.191, 19.428], [6.682, 4.711, 14.014], [7.107, 3.053, 15.307], [6.414, 4.277, 12.088], [0.688, 2.58, 19.516], [9.736, 7.496, 14.814], [7.206, 8.29, 13.31], [10.355, 2.002, 12.624]]}, "structure_after_r2SCAN": {"cell_angstrom": [10.5, 10.5, 29.0], "elements": "O O O O Si O O Si Si Si O O Si O O O O Si Si O O O O O Si Si O Si O O O O O Si Si Si O Si Si Si Si O O O O O O Si O O O O O O O O O O Si Si Si O O Si O O Si O O O Si O O O Hf O O Hf O O O Hf O O Hf O Hf Hf O O O O Hf Hf Hf O O O Hf Hf O O O O O O O Hf Hf Hf Hf O O Hf Hf O O O O Hf O O Hf Hf O Hf O Hf O O O Hf O O O O O O Hf O O O O O In O O B B O O B O In O B O In O O In O O O", "tags": "01001011111001110110111010011010100000000111001001101010000100000110111021211212122221222112111221122222221111111222111112112112121212122222121111111111111111111111", "positions_angstrom": [[6.782, 2.084, 7.516], [7.112, 6.172, 15.114], [2.41, 1.189, 8.313], [6.141, 0.869, 5.276], [0.936, 6.945, 11.222], [6.708, 7.78, 6.544], [5.167, 7.564, 11.935], [10.457, 1.932, 10.988], [10.143, 4.866, 9.771], [6.52, 8.537, 11.908], [4.379, 3.935, 14.455], [4.824, 8.987, 5.397], [7.979, 6.825, 6.962], [4.881, 2.165, 12.033], [4.571, 6.239, 9.839], [0.904, 5.462, 10.602], [10.348, 5.186, 8.198], [2.427, 0.447, 9.754], [8.77, 7.336, 9.899], [9.706, 1.882, 7.918], [1.429, 1.324, 10.683], [10.306, 7.817, 10.369], [8.808, 5.717, 10.198], [5.014, 4.557, 7.713], [5.205, 0.834, 11.097], [10.426, 5.354, 6.582], [1.465, 5.712, 6.13], [3.99, 5.061, 15.592], [2.065, 9.407, 9.382], [2.702, 5.34, 8.408], [10.11, 3.337, 10.267], [10.083, 3.88, 6.026], [8.128, 3.216, 17.703], [9.359, 0.531, 8.753], [7.016, 2.098, 5.903], [4.957, 0.007, 6.004], [5.346, 5.989, 5.454], [6.513, 0.741, 8.373], [1.21, 9.049, 8.036], [5.143, 7.518, 6.064], [9.977, 2.309, 6.372], [7.575, 8.079, 10.719], [1.39, 6.911, 14.799], [0.257, 6.923, 12.698], [9.336, 6.486, 6.087], [7.905, 10.429, 8.391], [3.792, 0.315, 10.556], [2.366, 6.455, 7.281], [0.948, 1.643, 6.037], [6.024, 10.086, 11.711], [6.085, 1.284, 9.818], [7.331, 5.355, 7.152], [7.534, 0.606, 18.056], [8.602, 1.874, 5.563], [4.336, 3.658, 10.043], [1.222, 7.476, 7.826], [6.362, 3.542, 5.503], [3.753, 7.246, 6.927], [2.174, 0.802, 6.717], [4.026, 6.585, 11.339], [5.979, 4.816, 6.433], [10.334, 9.829, 8.312], [5.356, 10.391, 7.602], [4.13, 4.898, 9.029], [1.809, 9.721, 6.689], [2.534, 7.285, 11.349], [4.881, 3.777, 11.592], [3.577, 0.885, 5.896], [9.417, 0.867, 10.33], [3.966, 5.105, 12.092], [8.341, 3.025, 16.132], [8.545, 7.534, 8.282], [7.511, 5.389, 21.757], [9.21, 1.599, 19.874], [2.259, 6.508, 22.054], [2.214, 7.157, 19.892], [9.87, 9.659, 13.99], [9.261, 1.256, 22.055], [3.7, 9.965, 18.494], [7.508, 7.915, 21.565], [0.489, 0.867, 17.908], [4.009, 3.924, 23.154], [4.001, 2.668, 21.57], [5.759, 7.88, 23.516], [2.258, 1.259, 22.055], [3.906, 7.015, 17.879], [5.761, 6.506, 22.048], [4.008, 9.173, 23.152], [2.262, 5.074, 23.583], [1.462, 0.791, 15.31], [5.377, 1.953, 17.773], [0.506, 7.914, 21.567], [7.554, 7.729, 19.442], [2.205, 7.269, 16.564], [4.107, 2.537, 19.399], [5.762, 5.072, 23.577], [0.507, 2.665, 21.572], [5.179, 4.652, 16.638], [5.642, 10.344, 17.784], [5.76, 1.257, 22.053], [9.26, 2.629, 23.525], [2.257, 7.881, 23.523], [5.759, 10.321, 23.58], [2.26, 10.323, 23.581], [4.009, 0.142, 21.761], [7.509, 2.664, 21.569], [9.108, 4.384, 15.641], [8.807, 6.203, 16.362], [7.331, 2.317, 19.332], [9.286, -0.082, 17.652], [2.23, 0.205, 17.124], [7.5, 6.496, 17.846], [9.019, 9.105, 16.157], [0.509, 9.17, 23.152], [7.51, 9.169, 23.15], [9.26, 10.319, 23.582], [2.545, 4.813, 16.394], [9.186, 1.642, 15.8], [6.062, 3.873, 19.525], [10.378, 1.017, 14.302], [6.128, 9.024, 16.508], [7.51, 0.14, 21.763], [4.027, 8.191, 19.478], [5.22, 5.33, 18.515], [9.258, 7.878, 23.52], [0.358, 7.605, 19.222], [3.597, 4.395, 19.018], [7.511, 3.923, 23.15], [2.381, 1.588, 19.886], [9.258, 5.072, 23.579], [5.668, 6.728, 19.939], [0.51, 3.921, 23.156], [1.339, 8.83, 17.78], [5.758, 2.632, 23.521], [9.196, 8.967, 19.007], [0.51, 0.138, 21.762], [0.511, 5.387, 21.763], [2.258, 2.632, 23.527], [9.261, 6.506, 22.05], [4.001, 7.917, 21.567], [1.02, 3.87, 17.982], [4.008, 5.391, 21.762], [4.011, 6.609, 15.22], [9.25, 6.609, 19.96], [4.888, 2.446, 15.862], [2.885, 9.085, 15.882], [4.502, 9.395, 14.114], [3.89, 9.785, 15.188], [9.43, 8.779, 14.906], [5.702, 1.261, 20.007], [4.172, 0.458, 15.961], [2.137, 3.708, 17.261], [0.146, 6.637, 17.4], [5.823, 7.91, 14.812], [2.878, 2.513, 17.192], [0.336, 7.052, 14.017], [5.994, 9.058, 19.299], [6.582, 4.587, 13.97], [6.962, 2.905, 15.214], [6.383, 4.244, 12.019], [0.538, 2.46, 19.369], [9.602, 7.388, 14.714], [7.193, 8.361, 13.342], [10.315, 1.998, 12.601]]}, "run_times": ["melt and quench of 2 cells with the learned potential PET-MAD, 64 runs (164 atoms): 2,041 to 6,182 s each on 4 vCPUs (AMD EPYC, Intel Xeon).", "r²SCAN relaxation, 128 runs (164 atoms): 115 to 1,090 s each on 16 vCPUs (AMD EPYC, Intel Xeon).", "HSE06 single point, 4 runs (164 atoms): 442 to 849 s each on 16 vCPUs (AMD EPYC, Intel Xeon)."]}